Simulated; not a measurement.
{"formula": "As2SeS2", "space_group": "P2_1/c", "property": "point defect", "of": {"defect": "F on Se's site"}, "method": {"name": "DD-RSH-CAM supercell at one k-point, with the atoms held where r²SCAN+rVV10 left them after a search in PBEsol, and corrected for its size", "program": "VASP 6.6.1, with our DFT code for the band gap and the permittivities, and pydefect 0.10.1 for the correction", "known_error": "Seventeen donors' levels were 0.19 eV from measured ones on average, but the six deeper than 0.1 eV were 0.4 off and the worst 1.7."}, "notes": ["Charges from +1 to −1 were calculated, in a supercell of 60 atoms whose images lie 9.5 Å apart. There, at one mean-value k-point, away from Γ, VASP relaxed eleven defect structures with PBEsol, and then, with r²SCAN+rVV10, the best at each charge that the defect held. A relaxation stops, often at its first step in the second functional, once it is predicted to gain under 4 meV more in the first or 8 meV in the second, and that gain is counted. One that runs out of steps may have up to 50 meV left. The size correction (after Kumagai and Oba) uses a static permittivity of 7.8 to 15.4 by axis.", "VASP then ran DD-RSH-CAM on four of the defect's structures and on the perfect cell, with the atoms held. Those are the states that were stable in r²SCAN or might become so, and the hybrid hasn't tested any other charge. The valence-band top is the perfect cell's highest level, moved by r²SCAN's step from its k-point to the true top, and the gap of 2.0 eV is DD-RSH-CAM's by our DFT code. DD-RSH-CAM's share of exact exchange falls from 100% at short range to 12% at long range, which is the inverse of the crystal's electronic permittivity, and is half way between at 0.4 Å.", "Only the nearest neighbours are listed, so longer bonds may be left out.", "The remaining notes are on the crystal's structure and ground state.", "The gap in r²SCAN+rVV10 is typically 20 to 30% too narrow, by our tests."], "caution": "Some of these results are doubtful; see the notes after them.", "values": {"host_band_gap_eV": 1.96, "stable_charges": [1, 0, -1], "transition_levels": [{"charges": "+1/0", "above_valence_band_eV": 1.2, "below_conduction_band_eV": 0.75}, {"charges": "0/-1", "above_valence_band_eV": 1.51, "below_conduction_band_eV": 0.45}]}, "structure": {"cell": {"a": 4.483, "b": 9.458, "c": 11.921, "beta": 107.48}, "sites": [["As", "4e", 0.053, 0.1288, 0.2785], ["As", "4e", 0.2881, 0.673, 0.9833], ["Se", "4e", 0.1802, 0.0825, 0.6633], ["S", "4e", 0.0602, 0.7044, 0.5987], ["S", "4e", 0.3688, 0.6313, 0.3831]], "relaxed_in": "r²SCAN+rVV10", "starting_structure": "a calculated one from the Alexandria database"}, "ground_state": {"method": "r²SCAN+rVV10", "program": "our DFT code", "energy_above_hull_meV_per_atom": 20, "magnetic_order": "none"}, "notes_on_the_results": {"notes": ["As the Fermi level rises through the gap, the defect's charge goes from +1 to 0, then −1. (+1/0) lies 1.20 eV above the valence-band top and 0.75 eV below the conduction-band bottom. (0/−1) lies 1.51 eV above the valence-band top and 0.45 eV below the conduction-band bottom.", "Counting from the valence-band top, the study from r²SCAN+rVV10's energies, in HSE06's gap of 1.8 eV, has (+1/0) at 1.02 eV; (0/−1) at 1.28 eV. That puts (+1/0) 0.77 eV and (0/−1) 0.51 eV below HSE06's conduction-band bottom.", "At a charge of +1, it has 1 As at 1.81 Å, where Se had 2 As at 2.45 Å (of which 1 As is now 3.08 Å away), and lies 0.9 Å off the site. At a charge of 0, with one unpaired electron and 62% of the atoms' spin on one As, it has 1 As at 1.83 Å, where Se had 2 As at 2.45 Å (of which 1 As is now 2.94 Å away), and lies 0.7 Å off the site. At a charge of −1, it has 1 As at 1.82 Å, where Se had 2 As at 2.45 Å (of which 1 As is now 3.11 Å away), and lies 0.8 Å off the site.", "At a charge of 0, DD-RSH-CAM leaves a force of 1.1 eV/Å, net of any in the perfect cell, on an atom, so that state might gain up to some tenths of an eV by relaxing.", "The remaining notes are on the crystal's structure and ground state.", "The crystal lies 20 meV per atom above another structure of this formula, one from our own calculations in space group P2_1/c too but with its atoms arranged differently."]}, "run_times": {"this_property": ["Our DFT code, r²SCAN DFPT permittivity and Born charges with their ground state (20 atoms, 48 k-points, further k-points of its own for the field's response): 6 s on one H100 GPU.", "Our DFT code, RPA@r²SCAN dielectric matrix at one q-point with its ground state (20 atoms, 2 k-points, 2,011 empty bands, 150 eV screening cutoff): 66 s on 16 vCPUs (AMD EPYC).", "Our DFT code, DD-RSH-CAM single point (20 atoms, 45 k-points): 4.0 min on 32 vCPUs (AMD EPYC).", "Our DFT code, DD-RSH-CAM's screened stand-in single point with band energies (20 atoms, 45 k-points, bands at 2 k-points): 4.7 min on 32 vCPUs (AMD EPYC).", "Our DFT code, r²SCAN single point, 2 runs (20 atoms): 12 s (20 k-points) and 32 s (84 k-points) on 4 vCPUs (Intel Xeon 6975P-C).", "Our DFT code, r²SCAN single point with band energies, 2 runs (20 atoms, 20 k-points): 24 s (bands at 19 k-points) and 32 s (bands at 63 k-points) on 4 vCPUs.", "Our DFT code, r²SCAN single point with band energies (20 atoms, 48 k-points, bands at 4 k-points): 7 s on 16 vCPUs (AMD EPYC).", "Our DFT code, HSE06 single point with band energies (20 atoms, 45 k-points, bands at 2 k-points): 4.6 min on 32 vCPUs (AMD EPYC).", "Our DFT code, r²SCAN DFPT Γ-point phonons, permittivity and Born charges with their ground state (20 atoms, 48 k-points, further k-points of its own for the field's response): 8 s on one H100 GPU.", "pydefect, finite-size charge corrections, 17 runs: 2 to 4 s each on 4 vCPUs, summing to 41 s.", "Its runs, timed or not, include those on the perfect crystal, and the semilocal search for the defect's structures."]}}